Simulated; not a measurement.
{"formula": "Rb3TlBr4", "space_group": "I4/mmm", "property": "orbital make-up of the electronic states", "method": {"name": "r²SCAN+rVV10, with Löwdin's projections of the states", "program": "our DFT code", "known_error": "In our tests on 61 crystals, our DFT code and VASP agreed within 0.05 eV on a centre and 1 point on a share nine times in ten, but another choice of orbitals often changes a share by 10 to 60% of itself, and typically moves a centre by 0.1 eV, or by 0.3 for an early metal's d and 0.7 for a metal's p."}, "notes": ["Our DFT code projects the states on free atoms' orbitals, made orthogonal by Löwdin's method, and our own script averages over energy, so counts and shares are approximate.", "A shell's centre is the mean energy of the middle 80% of its filled states, over all its element's atoms, and its marks are the means around their 10% and 90% points. Its count includes its share of the bonds, so a formally empty shell has one too.", "Energies are from the valence-band top, and states are counted down to −17 eV. A shell may have gaps between its marks, so its centre is a mean and needn't be a level. Weight in a distant band can pull a mark far out, and the centre too.", "The shares of the highest filled and the lowest empty state are means over any states that are degenerate with them. Those within 0.3 eV can differ, since a flatter band nearby can outweigh that state.", "The rest of the states lies in shells that aren't named, such as most elements' outer s, or in no orbital, as between the atoms. Most metals' empty p shells aren't projected on, so their neighbours' counts and shares take in part of that weight.", "These states are calculated without spin–orbit coupling, which would split Br 4p, Rb 4p and Tl 6p.", "The remaining notes are on the crystal's structure and ground state.", "Without spin–orbit coupling, the gap in r²SCAN+rVV10 of a halide of Tl or Pb is typically about 10% too narrow.", "With spin–orbit coupling a gap in r²SCAN+rVV10 is usually too narrow, so it needn't be nearer the real one than the gap without."], "values": {"filled_shells": {"Rb 4p": {"electrons_per_atom": 6.0, "centre_eV": -9.66, "lower_mark_eV": -9.7, "upper_mark_eV": -9.6}, "Tl 6s": {"electrons_per_atom": 2.0, "centre_eV": -3.67, "lower_mark_eV": -4.6, "upper_mark_eV": -0.4}, "Tl 6p": {"electrons_per_atom": 0.8, "centre_eV": null, "lower_mark_eV": null, "upper_mark_eV": -1.3}, "Br 4p": {"electrons_per_atom": 5.7, "centre_eV": -1.45, "lower_mark_eV": -2.0, "upper_mark_eV": -1.0}}, "shares_within_0.3_eV_of_the_valence_band_top_percent": {"Br 4p": 68, "Tl 6s": 28, "Tl 6p": 2, "the rest": 1}, "shares_within_0.3_eV_of_the_conduction_band_bottom_percent": {"Tl 6p": 83, "Br 4p": 4, "the rest": 13}, "shares_of_the_highest_filled_state_percent": {"Br 4p": 69, "Tl 6s": 30, "the rest": 1}, "shares_of_the_lowest_empty_state_percent": {"Tl 6p": 90, "Br 4p": 1, "the rest": 10}}, "structure": {"cell": {"a": 6.778, "c": 13.56}, "sites": [["Rb", "2a", 0, 0, 0], ["Rb", "4d", 0, 0.5, 0.25], ["Tl", "2b", 0, 0, 0.5], ["Br", "4c", 0, 0.5, 0], ["Br", "4e", 0, 0, 0.2543]], "relaxed_in": "r²SCAN+rVV10", "starting_structure": "a calculated one from the Alexandria database"}, "ground_state": {"method": "r²SCAN+rVV10", "program": "our DFT code", "energy_above_hull_meV_per_atom": 11, "magnetic_order": "none"}, "notes_on_the_results": {"notes": ["Part of Tl 6p lies far down, among the s bands, which pull its lower mark down to −13.7 eV, and can pull its centre too, which comes out at −3.38 eV, so neither is given as a value.", "The highest energy at which Rb 4p holds most of the states is −9.54 eV, and the next band begins 4.85 eV above that."]}, "run_times": {"this_property": ["Our DFT code, r²SCAN+rVV10 single point with density of states (8 atoms, 4×4×4 k-mesh, 9×9×9 k-mesh for the density of states): 9 s on 16 vCPUs (AMD EPYC)."]}}